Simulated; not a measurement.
{"formula": "Ba4PdAu3", "space_group": "Pmm2", "property": "Bader charges", "method": {"name": "r²SCAN, with Bader's analysis of the density", "program": "our DFT code", "known_error": "In our tests on over 100 crystals, our DFT code's and VASP's mean charges of an element differed by 0.01 e in the median, and by about 0.3 e at most, in perchlorates, where our DFT code's match a calculation with all the electrons."}, "notes": ["A Bader charge is not an oxidation state: in a salt it's usually smaller, and in an alloy it also counts how the atoms share the space.", "Our own script averages the atoms' charges, and gives any maximum of the density on a bond between two like atoms of a non-metal or metalloid to those atoms.", "Electrons between the atoms, as in an electride, count as an atom's unless the density has a maximum there.", "The values leave out spin–orbit coupling."], "values": {"mean_charges_e": {"Ba": 1.2, "Pd": -1.19, "Au": -1.2}, "mean_basin_volumes_Å3": {"Ba": 29.9, "Pd": 34.1, "Au": 36.6}}, "structure": {"cell": {"a": 4.483, "b": 4.85, "c": 12.136}, "sites": [["Ba", "1a", 0, 0, 0], ["Ba", "1b", 0, 0.5, 0.2785], ["Ba", "1c", 0.5, 0, 0.5111], ["Ba", "1d", 0.5, 0.5, 0.7774], ["Pd", "1a", 0, 0, 0.7139], ["Au", "1b", 0, 0.5, 0.5689], ["Au", "1c", 0.5, 0, 0.2198], ["Au", "1d", 0.5, 0.5, 0.0627]], "relaxed_in": "r²SCAN", "starting_structure": "a calculated one from the Alexandria database"}, "ground_state": {"method": "r²SCAN", "program": "our DFT code", "energy_above_hull_meV_per_atom": 4, "magnetic_order": "none"}, "run_times": {"this_property": ["Our DFT code, r²SCAN single point with Bader charges (8 atoms, 336 k-points): 49 s on 4 vCPUs (AMD EPYC)."]}}